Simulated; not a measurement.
{"formula": "Bi17W3O33", "space_group": "P1", "property": "surface energy and band edges", "of": {"face": "(0 0 1)", "terminations": ["Bi, with BiO at 0.37 Å beneath it as cut", "O, with WO at 0.26 Å beneath it as cut"]}, "method": {"name": "r²SCAN+U (U = 3 eV on W) on a slab", "program": "dft"}, "notes": ["The slab's two sides differ, so its energy and stress are their means, and any pair of numbers is in the order of the terminations.", "With a U, the d or f electrons at a face may have several states, and no other was sought.", "The slab is bare and stoichiometric. A learned potential (PET-OMat) chose its cut.", "The values leave out spin–orbit coupling.", "The remaining notes are on the crystal's structure and ground state.", "The gap in r²SCAN+U may be too narrow, but a U on Mo or W can also open a gap in a crystal that is really a metal.", "The magnetic orders were compared without spin–orbit coupling, which is strong on W, and can change which is lowest.", "r²SCAN+U can choose the wrong magnetic order, or give one to a crystal that really has none.", "A U can give moments to a compound with one d electron that really has none, as it does the metal SrVO₃, and VO₂, whose ions really pair."], "caution": "Some of these results are doubtful; see the notes after them.", "values": {"mean_surface_energy_J_per_m2": null, "ionisation_energy_eV": null, "electron_affinity_eV": null}, "structure": {"cell": {"a": 10.248, "b": 10.281, "c": 10.488, "alpha": 108.45, "beta": 116.67, "gamma": 101.93}, "sites": [["Bi", "1a", 0, 0, 0], ["Bi", "1a", 0.0059, 0.9226, 0.3333], ["Bi", "1a", 0.1036, 0.8092, 0.6952], ["Bi", "1a", 0.1793, 0.6388, 0.3768], ["Bi", "1a", 0.2459, 0.5183, 0.7436], ["Bi", "1a", 0.2762, 0.3974, 0.0684], ["Bi", "1a", 0.3161, 0.2892, 0.4146], ["Bi", "1a", 0.391, 0.2175, 0.772], ["Bi", "1a", 0.42, 0.113, 0.1349], ["Bi", "1a", 0.463, 1.0036, 0.483], ["Bi", "1a", 0.5116, 0.8774, 0.8059], ["Bi", "1a", 0.5788, 0.799, 0.1825], ["Bi", "1a", 0.6782, 0.5944, 0.8863], ["Bi", "1a", 0.6939, 0.5003, 0.2271], ["Bi", "1a", 0.7636, 0.4007, 0.5805], ["Bi", "1a", 0.8085, 0.2874, 0.9508], ["Bi", "1a", 0.9617, 0.103, 0.628], ["W", "1a", 0.0973, 0.71, 0.0374], ["W", "1a", 0.5822, 0.6849, 0.5153], ["W", "1a", 0.8817, 0.2153, 0.2666], ["O", "1a", 0.0489, 0.3205, 0.481], ["O", "1a", 0.0471, 0.9932, 0.7696], ["O", "1a", 0.0584, 0.1342, 0.2449], ["O", "1a", 0.0882, 0.7981, 0.4812], ["O", "1a", 0.1814, 0.9092, 0.0403], ["O", "1a", 0.188, 0.3014, 0.8036], ["O", "1a", 0.218, 0.8287, 0.2884], ["O", "1a", 0.2394, 0.1967, 0.1379], ["O", "1a", 0.2739, 0.6521, 0.6224], ["O", "1a", 0.2702, 0.6756, 0.0602], ["O", "1a", 0.3156, 0.1234, 0.5075], ["O", "1a", 0.3429, 0.965, 0.8388], ["O", "1a", 0.4043, 0.4221, 0.7263], ["O", "1a", 0.3754, 0.5313, 0.3481], ["O", "1a", 0.4486, 0.8072, 0.5428], ["O", "1a", 0.4546, 0.3053, 0.0885], ["O", "1a", 0.4934, 0.7258, 0.9363], ["O", "1a", 0.5019, 0.2171, 0.3921], ["O", "1a", 0.4965, 0.5665, 0.1371], ["O", "1a", 0.5542, 0.1023, 0.7419], ["O", "1a", 0.6731, 0.4005, 0.7214], ["O", "1a", 0.6363, 0.6999, 0.7202], ["O", "1a", 0.6522, 0.3864, 0.9829], ["O", "1a", 0.6914, 0.8184, 0.4868], ["O", "1a", 0.7298, 0.2709, 0.2805], ["O", "1a", 0.6798, 0.5389, 0.4786], ["O", "1a", 0.7683, 0.1136, 0.0283], ["O", "1a", 0.7717, 0.7331, 0.2146], ["O", "1a", 0.8009, 0.0281, 0.2525], ["O", "1a", 0.9382, 0.8066, 0.0477], ["O", "1a", 0.9558, 0.3826, 0.225], ["O", "1a", 0.9741, 0.6189, 0.8162], ["O", "1a", 0.9893, 0.561, 0.0582]], "relaxed_in": "r²SCAN+U (U = 3 eV on W)", "starting_structure": "a calculated one from the Alexandria database", "slab": {"atoms": 159, "thickness_A": 24.8, "surface_cell": {"a": 10.28, "b": 10.25, "gamma": 78.1}}}, "ground_state": {"method": "r²SCAN+U", "program": "dft", "energy_above_hull_meV_per_atom": 53, "magnetic_order": "ferromagnetic", "kind_of_order_is_decided_in_this_method": false}, "notes_on_the_results": {"notes": ["Those differ slightly, which adds to the error of any difference between the runs, and can by itself fail a check.", "As cut, the slab has an electric field inside, from a polar cut or from charge that passes between its sides, and it wasn't relaxed. Another termination of this face needn't have one. Such a field tilts a slab's levels, and makes its energy depend on its thickness. Its electrons may also have filled other orbitals than the crystal's, which can itself give a field. So its figures are unreliable, and none is given as a value.", "The cut breaks 7.8 Bi–O (2.13 to 2.36 Å) and 1.0 W–O (1.91 Å) bonds per nm², besides 4.9 Bi–O (2.72 to 3.28 Å) contacts, for the two new faces together.", "The remaining notes are on the crystal's structure and ground state.", "The crystal's relaxation moved far from the starting structure.", "The magnetic order is undecided, since the lowest states are too close to rank with confidence. The spins lie 10.2 Å or more apart and hardly couple, so they would be paramagnetic at all but the lowest temperatures.", "The ground state's band edges weren't searched for again with spin–orbit coupling, so its gap with that may be too wide."], "on_the_method": {"known_error": "None applies, since it gives no value."}}, "run_times": {"this_property": ["The learned potential PET-OMat, first guess at the structure, which DFT may not use (53 atoms): 19 s on 4 vCPUs (AMD EPYC).", "The learned potential PET-OMat, screening and relaxations of candidate slabs, 8 runs: from 9 s (at most 96 atoms) to 16 min (at most 200 atoms, 14 faces) on 16 vCPUs, summing to 26 min.", "r²SCAN+U single point, 12 runs (spin-polarised): from 21 s (53 atoms, 12 k-points) to 22 min (159 atoms, 9 k-points, cell with vacuum) on 16 vCPUs, summing to 80 min.", "r²SCAN+U single point, 8 runs (spin-polarised): from 9.2 min (53 atoms, 288 k-points) to 92 min (159 atoms, 36 k-points, cell with vacuum) on 32 vCPUs (Intel Xeon), summing to 4.5 h.", "r²SCAN+U single point, out of memory (159 atoms, 36 k-points, spin-polarised, cell with vacuum): 25 s on 32 vCPUs (Intel Xeon).", "r²SCAN+U relaxation in a fixed cell, 3 runs (spin-polarised): from 2.4 min (53 atoms, 12 k-points, 9 steps) to 14 min (106 atoms, 4 k-points, cell with vacuum, 12 steps) on 16 vCPUs (Intel Xeon), summing to 23 min.", "r²SCAN+U relaxation in a fixed cell (159 atoms, 9 k-points, spin-polarised, cell with vacuum, 24 steps): 46 min on 32 vCPUs (Intel Xeon).", "r²SCAN+U single point with band energies, 2 runs (spin-polarised): 37 s (53 atoms, 8 k-points, bands at 1 k-point) and 31 min (159 atoms, 9 k-points, bands at 14 k-points, cell with vacuum) on 16 vCPUs (Intel Xeon).", "r²SCAN+U single point (159 atoms, 4 k-points, spin-polarised, cell with vacuum): 44 min on 32 vCPUs (Intel Xeon).", "HSE06 single point with band energies, 2 runs (53 atoms, 8 k-points, bands at 3 k-points, spin-polarised): 2.8 to 4.5 min each on 32 vCPUs.", "PBEsol+U single point, 2 runs (53 atoms, 8 k-points, spin-polarised): 19 s each on 16 vCPUs (AMD EPYC).", "PBEsol+U search for the lowest filling of the orbitals (53 atoms, 8 k-points, spin-polarised, light settings): 3.1 min on 16 vCPUs (AMD EPYC).", "Together these used 242 vCPU-hours.", "These runs were for 6 cuts of its faces together."]}}